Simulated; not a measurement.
{"formula": "AgAlSnS4", "space_group": "I-4", "property": "electric field gradients and quadrupole couplings", "method": {"name": "r²SCAN", "program": "dft", "known_error": "In our tests on 74 crystals, 83 quadrupole couplings of various elements lay typically 10% from the measured ones, and within 25% four times in five, though small ones can be far off."}, "notes": ["The gradients are for atoms at rest. Vzz is the tensor's principal value of largest size. A coupling is the size of eQVzz/h, for the isotope's tabulated quadrupole moment Q (Stone, IAEA, INDC(NDS)-0833, 2021).", "Spin–orbit coupling is left out, which can move the gradients at and beside Sn. In our tests it moved some heavy elements' by next to nothing, and Bi's in Bi₂Se₃ by over half.", "The remaining notes are on the crystal's structure and ground state.", "r²SCAN puts Cu's and Ag's filled d levels too high, so such a compound's gap is typically 0.6 to 1.1 eV too narrow, and can close."], "values": {"sites": {"Ag": {"Vzz_1e21_V_per_m2": 4.08, "asymmetry": 0.0}, "Al": {"Vzz_1e21_V_per_m2": 0.81, "asymmetry": 0.0, "Vzz_axis": "along c", "isotope": "27Al", "quadrupole_coupling_size_MHz": 2.89, "highest_NQR_line_MHz": 0.866}, "Sn": {"Vzz_1e21_V_per_m2": -1.23, "asymmetry": 0.0}, "S": {"Vzz_1e21_V_per_m2": 12.2, "asymmetry": 0.67, "isotope": "33S", "quadrupole_coupling_size_MHz": 20.5, "highest_NQR_line_MHz": 11.0}}}, "structure": {"cell": {"a": 5.787, "c": 10.107}, "sites": [["Ag", "2a", 0, 0, 0], ["Al", "2c", 0, 0.5, 0.25], ["Sn", "2b", 0, 0, 0.5], ["S", "8g", 0.2292, 0.2493, 0.3603]], "relaxed_in": "r²SCAN", "starting_structure": "a calculated one, made by putting other elements into a structure from the Materials Project or the Crystallography Open Database and relaxing it with the learned potential PET-OMat"}, "ground_state": {"method": "r²SCAN", "program": "dft", "energy_above_hull_meV_per_atom": 28, "magnetic_order": "none"}, "notes_on_the_results": {"notes": ["By Löwdin's projections, Al's p orbital along the axis of Vzz holds 0.54 electrons, and the two across it 0.55 each on average. These counts move charge from anions to cations, so they compare only between sites with like neighbours, and to about 0.03 electron. In our tests an imbalance of under 0.2 electron followed the gradient poorly."]}, "run_times": {"this_property": ["r²SCAN single point with electric field gradients (7 atoms, 245 k-points): 14 s on 4 vCPUs (AMD EPYC).", "r²SCAN single point (7 atoms, 245 k-points): 14 s on 4 vCPUs (AMD EPYC).", "Together these used 1.9 vCPU-minutes."]}}